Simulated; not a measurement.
{"formula": "NaBa3Ru2O9", "space_group": "P6_3/mmc", "property": "magnetocrystalline anisotropy and orbital moments", "method": {"name": "r²SCAN with spin–orbit coupling, by second variation with a local stand-in for r²SCAN's exchange–correlation kernel in the spins' response", "program": "dft", "known_error": "On 20 ferromagnetic metals in our tests, given their measured structures and orders, it had the measured easy direction for 15 and the anisotropy constant within a factor of two for 10, but another order can reverse its sign."}, "notes": ["These values belong to the calculated collinear order, which may well not be the real one, and another order would have others.", "The finest k-mesh has 1,176 points, with 232 empty bands and a smearing of 0.1 eV.", "An element's sites are numbered as they come in the structure.", "The remaining notes are on the crystal's structure and ground state.", "Without a U, r²SCAN can turn an insulating oxide or halide with moments into a metal.", "r²SCAN can give a metal moments that are too large, or that the real one lacks, and can choose the wrong order."], "caution": "The crystal's structure or ground state is in some doubt; see the notes after the results.", "values": {"anisotropy_constant_MJ_per_m3": null}, "structure": {"cell": {"a": 5.865, "c": 14.484}, "sites": [["Na", "2a", 0, 0, 0], ["Ba", "2b", 0, 0, 0.25], ["Ba", "4f", "1/3", "2/3", 0.0913], ["Ru", "4f", "1/3", "2/3", 0.6549], ["O", "6h", 0.5174, 0.0348, 0.25], ["O", "12k", 0.1774, 0.3548, 0.5899]], "relaxed_in": "r²SCAN", "starting_structure": "a measured one from the Crystallography Open Database"}, "ground_state": {"method": "r²SCAN", "program": "dft", "energy_above_hull_meV_per_atom": 0, "magnetic_order": "antiferromagnetic"}, "notes_on_the_results": {"notes": ["None of the figures below is given as a value, since it is an oxide or a halide that comes out as a metal, which is often false and then spoils the anisotropy.", "Spin–orbit coupling is added to the collinear state by second variation. In r²SCAN the spin moments within atomic spheres are Ru ±1.17, O1 ±0.03, O2 ±0.19 μB.", "The easy axis comes out as c. Spins at right angles to it, along a, cost 2.57 meV per magnetic atom more, so K = 3.82 MJ/m³, to within about 0.49 from the k-points and their smearing.", "Orbital moments within atomic spheres, in second variation, with the spins along c and then along a, and positive where parallel to the atom's spin: Ru −0.077 and −0.036; O1 −0.008 and 0.002; O2 0.004 and 0.000 μB.", "In the calculated order, spins are parallel out to 2.75 Å, and opposed in all of the Ru–Ru pairs at 5.62 Å and in none at 5.86 Å. The real crystal's pattern can be another.", "The remaining notes are on the crystal's structure and ground state.", "The Ru ions lie on a symmetry axis and, by a rough count from the net moment, may have their d level partly filled. Uniform strains that split it led to no clearly lower state, but no run started from a Jahn–Teller distortion that alternates from ion to ion. So r²SCAN could have missed a gap that needs such a distortion, or an order of the orbitals or charges.", "The ground state's Fermi level lies about 0.1 eV below a gap of about 0.9 eV, with 2 holes between them for every 30 atoms.", "The ground state leaves out spin–orbit coupling, which is strong on Ru, and can change or remove the moments, and with them the order and any gap."]}, "run_times": {"this_property": ["r²SCAN single point with force-theorem magnetic anisotropy, 2 runs (30 atoms, 147 k-points, spin-polarised): 2.1 min and 16 min (1,176-point k-mesh for the non-self-consistent bands) on 16 vCPUs (AMD EPYC).", "pymatgen, Ewald sums of magnetic dipoles: 1 s on 4 vCPUs (AMD EPYC).", "Together these used 4.9 vCPU-hours."]}}